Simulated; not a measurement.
{"formula": "ScZr2Ge2", "space_group": "P4/mbm", "property": "relaxed structure and formation energy", "method": {"name": "r²SCAN", "program": "dft", "known_error": "On alloys and other crystals with few anions or none in our tests, it missed measured formation enthalpies by 0.05 eV per atom and volumes by 1.5% on average. Its competing phases and elements may have used any of our builds. Put on one zero, their energies agreed within 0.13 meV per atom in nine of ten, but about one magnetic run in fifty ended in another state."}, "notes": ["A learned potential took the relaxation's first steps, and DFT finished it. No distortion of lower symmetry was looked for, except any that an order of spins or orbitals brings, so the crystal may be unstable against one.", "The hull is built from a list of measured and predicted phases of these elements, in the same method. Most of those were relaxed by a learned potential and then loosely by DFT, which in a few left the potential's cell as it was.", "In our tests the cohesive energies of 22 transition metals missed by 0.4 eV per atom on average, and a compound carries its elements' errors in proportion.", "The states at the Fermi level are averaged over about 0.1 eV.", "The formation energy is relative to hcp Sc (ferromagnetic in r²SCAN, unlike the real metal; the moments lower that metal by about 40 meV per Sc atom), ω-Zr (lower in r²SCAN than its usual form) and diamond Ge.", "Our list of phases has no other structure of this formula, so none was compared."], "caution": "Some of these results are doubtful; see the notes after them.", "structure": {"cell": {"a": 7.183, "c": 3.795}, "sites": [["Sc", "2a", 0, 0, 0], ["Zr", "4h", 0.1664, 0.6664, 0.5], ["Ge", "4g", 0.3677, 0.8677, 0]], "relaxed_in": "r²SCAN", "before_relaxation": {"source": "a calculated one from the Alexandria database", "space_group": "P4/mbm", "cell": {"a": 7.217, "c": 3.789}, "sites": [["Sc", "2a", 0, 0, 0], ["Zr", "4h", 0.1673, 0.6673, 0.5], ["Ge", "4g", 0.3683, 0.8683, 0]]}}, "values": {"formation_energy_eV_per_atom": -0.867, "energy_above_hull_meV_per_atom": 40, "cohesive_energy_eV_per_atom": 5.5, "band_gap_eV": 0.0, "states_at_fermi_level_per_eV_per_atom": 0.54, "unenhanced_sommerfeld_coefficient_mJ_per_K2_per_mol_of_atoms": 1.27, "density_g_per_cm3": 6.32, "volume_Å3_per_atom": 19.59, "magnetic_order": "ferromagnetic", "kind_of_order_is_decided_in_this_method": true, "net_moment_μB_per_formula_unit": 0.87, "dimensions_of_bonding": 3, "is_polar": false, "nearest_neighbours_Å": {"Ge–Ge": 2.69, "Zr–Ge": 2.79, "Sc–Ge": 2.81}, "neighbours": {"Sc": "4 Ge at 2.81 Å and 8 Zr at 3.28 Å [distorted cuboctahedron]", "Zr": "6 Ge (2 at 2.79 and 4 at 2.88 Å), 4 Sc at 3.28 Å and 7 Zr (1 at 3.38, 4 at 3.79 and 2 at 3.80 Å)", "Ge": "1 Ge at 2.69 Å, 6 Zr (2 at 2.79 and 4 at 2.88 Å) and 2 Sc at 2.81 Å"}, "shortest_distances_of_other_pairs_Å": {"Sc–Sc": 3.8}, "lowest_mixture_of_other_formulas": [{"formula": "Zr3Ge2", "space_group": "P4/mbm", "share_of_atoms": 0.5, "formation_energy_eV_per_atom": -0.894, "structure_is_by_analogy": true}, {"formula": "Sc5Ge3", "space_group": "P6_3/mcm", "share_of_atoms": 0.32, "formation_energy_eV_per_atom": -0.919, "structure_is_from": "the Materials Project"}, {"formula": "Zr5Ge4", "space_group": "P4_12_12", "share_of_atoms": 0.18, "formation_energy_eV_per_atom": -0.921, "structure_is_from": "the Materials Project"}], "energy_above_that_mixture_meV_per_atom": 40}, "notes_on_the_results": {"notes": ["DFT often gives a metal weak moments that the real one lacks, so this one's may not be real."]}, "run_times": {"relaxation_and_ground_state": ["The learned potential PET-MAD, first guess at the structure, which DFT may not use (10 atoms): 11 s on 4 vCPUs (AMD EPYC).", "r²SCAN single point, 7 runs (10 atoms): from 10 s (216 k-points, light settings) to 36 s (216 k-points, spin-polarised, light settings) on 4 vCPUs (AMD EPYC), summing to 2.3 min.", "r²SCAN single point, 7 runs (spin-polarised): from 13 s (10 atoms, 448 k-points) to 52 s (20 atoms, 128 k-points, light settings) on 16 vCPUs (AMD EPYC), summing to 3.4 min.", "r²SCAN relaxation (10 atoms, 192 k-points, spin-polarised, 3 steps): 14 s on 16 vCPUs (AMD EPYC).", "r²SCAN relaxation (10 atoms, 192 k-points, 4 steps): 20 s on 4 vCPUs (AMD EPYC).", "r²SCAN single point with band energies (10 atoms, 448 k-points, bands at 138 k-points, spin-polarised): 21 s on 16 vCPUs (AMD EPYC).", "Together these used 75 vCPU-minutes."]}}